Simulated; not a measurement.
{"formula": "AlF3", "space_group": "Pm-3m", "property": "Seebeck coefficient against doping and temperature", "of": {"carriers": "holes"}, "method": {"name": "Boltzmann equation at a constant relaxation time, on HSE06's bands with spin–orbit coupling, as our own script fitted them to its levels and r²SCAN's", "program": "The DFT code and BoltzTraP2 26.3.1"}, "notes": ["BoltzTraP2 interpolated the bands from 108 k-points that symmetry leaves distinct, and misses further points near the edges by about 1 meV.", "Each mass is that of one parabolic band with as many holes and the same conductivity or Seebeck coefficient.", "While one sign of carrier conducts, the coefficient depends on how the relaxation time changes with energy, and not on its length. The second set of values has scattering in proportion to the density of states, which in doped crystals missed measurements by more, nearly always falling short, and sometimes had the wrong sign.", "Doping only moves the Fermi level in the static crystal's bands, which is crude at 10²¹ per cm³. Phonon drag and polarons are left out, and whether the crystal can be so doped or so heated isn't calculated.", "The remaining notes are on the crystal's structure and ground state.", "A real form can lie above another if it is made at high pressure or temperature. DFT can also misrank two forms, as r²SCAN puts rutile above anatase, and hcp Co above bcc.", "The gap of a halide in r²SCAN is typically 25 to 35% too narrow, by our tests."], "caution": "Some of these results are doubtful; see the notes after them.", "structure": {"cell": {"a": 3.596}, "sites": [["Al", "1a", 0, 0, 0], ["F", "3d", 0.5, 0, 0]], "relaxed_in": "r²SCAN", "starting_structure": "a calculated one from the Materials Project"}, "values": {"net_doping_per_cm3": [1e+18, 1e+19, 1e+20, 1e+21], "seebeck_coefficient_microvolt_per_K": {"300 K": [797, 598, 400, 204], "600 K": [858, 660, 461, 263], "900 K": [892, 694, 496, 298]}, "seebeck_coefficient_with_scattering_by_density_of_states_microvolt_per_K": {"300 K": [771, 573, 377, 191], "600 K": [848, 649, 451, 255], "900 K": [882, 683, 485, 287]}, "conductivity_over_relaxation_time_1e18_per_ohm_m_s": {"300 K": [0.0099, 0.099, 0.99, 9.8], "600 K": [0.0095, 0.095, 0.95, 9.4], "900 K": [0.0091, 0.091, 0.91, 9.0]}, "fermi_level_below_the_valence_band_top_eV": {"300 K": [-0.17, -0.11, -0.05, 0.01], "600 K": [-0.4, -0.28, -0.16, -0.03], "900 K": [-0.64, -0.46, -0.28, -0.1]}, "conductivity_mass_in_electron_masses": {"300 K": [2.8, 2.8, 2.8, 2.9], "600 K": [3.0, 3.0, 3.0, 3.0], "900 K": [3.1, 3.1, 3.1, 3.1]}, "seebeck_mass_in_electron_masses": {"300 K": [10, 10, 10, 9.9], "600 K": [8.4, 8.4, 8.4, 8.2], "900 K": [7.3, 7.3, 7.3, 7.2]}, "highest_power_factor_over_relaxation_time_1e10_W_per_m_K2_s": {"300 K": 41, "600 K": 66, "900 K": 80}, "doping_at_that_power_factor_per_cm3": {"300 K": 1e+21, "600 K": 1e+21, "900 K": 1e+21}, "seebeck_coefficient_at_that_power_factor_microvolt_per_K": {"300 K": 204, "600 K": 263, "900 K": 298}, "gap_of_these_bands_eV": 10.11}, "ground_state": {"method": "r²SCAN", "program": "dft", "energy_above_hull_meV_per_atom": 10, "magnetic_order": "none"}, "notes_on_the_results": {"notes": ["The bands are r²SCAN's, corrected by a fit to HSE06's own levels at 58 k-points. Near the edges the fit misses a point that is left out of it by about 2 meV, on average.", "The bands have a gap of 10.11 eV, against a gap of 8.65 eV in r²SCAN with spin–orbit coupling.", "Within 0.3 eV of their top, the valence bands have maxima at R (one valley, shared by 2 bands) and at R (one valley, 0.04 eV lower). Valleys with a barrier of under 15 meV between them count as one.", "The highest power factor is sought among the dopings of 10¹⁷ to 10²¹ per cm³ that give the coefficient the carriers' own sign, and leave the Fermi level within 0.5 eV of the gap. At 300, 600 and 900 K it is still rising at one of those limits.", "The remaining notes are on the crystal's structure and ground state.", "The crystal lies 10 meV per atom above another structure of this formula, a measured one (COD 1000467) in space group R-3c."], "on_the_method": {"known_error": "In our only tests with gaps over 1 eV in r²SCAN, on three oxides and TiCoSb, whose gaps reach 2.2 eV, it fell short of all 14 measured coefficients, typically by a third."}}, "run_times": {"this_property": ["r²SCAN+SOC single point with band energies, 4 runs (4 atoms, 256 k-points): from 6 s (bands at 8 k-points) to 9 s (bands at 96 k-points) on 4 vCPUs (AMD EPYC), summing to 29 s.", "Gaussian-process model of a hybrid's correction to the bands, 3 runs: 1 to 2 s each on 4 vCPUs, summing to 5 s.", "HSE06+SOC single point with band energies, 2 runs (4 atoms, 108 k-points, light settings): 14 s (bands at 20 k-points) and 17 s (bands at 28 k-points) on 16 vCPUs (AMD EPYC).", "BoltzTraP2, band interpolation and Boltzmann transport (4 atoms, 7 bands, 108 irreducible k-points): 7 s on 4 vCPUs (Intel Xeon).", "BoltzTraP2, band interpolation and search for valleys (4 atoms, 7 bands, 108 irreducible k-points): 4 s on 4 vCPUs (Intel Xeon).", "Together these used 11 vCPU-minutes."]}}